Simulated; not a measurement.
{"formula": "In2TaBr8", "space_group": "P-1", "property": "band gap", "method": {"name": "HSE06, without phonons or spin–orbit coupling", "program": "dft", "known_error": "In our one test on a magnet of a 4d or 5d metal HSE06's gap was about 2 eV wider than the measured one, and in 44 magnetic insulators of 3d metals it missed by 0.7 eV on average."}, "notes": ["Whether the gap is direct is judged in the zone of the magnetic cell, which is twice as large as the crystal's primitive cell and folds its bands.", "Spin–orbit coupling, which is left out, may change this gap.", "An atomic sphere holds only a third to three quarters of a 4d or 5d ion's spin.", "The remaining notes are on the crystal's structure and ground state.", "The magnetic orders were compared without spin–orbit coupling, which is strong on Ta, and can change which is lowest.", "r²SCAN+rVV10 can choose the wrong magnetic order, or give one to a crystal that really has none."], "caution": "The crystal's structure or ground state is in some doubt; see the notes after the results.", "values": {"band_gap_eV": 1.16, "gap_type": "indirect", "least_direct_gap_eV": 1.2, "band_gap_with_spin_orbit_eV": null, "sizes_of_the_largest_moments_within_atomic_spheres_μB": {"Ta": 0.48}}, "structure": {"cell": {"a": 5.946, "b": 7.684, "c": 8.353, "alpha": 102.84, "beta": 106.97, "gamma": 86.89}, "sites": [["In", "2i", 0.1661, 0.4102, 0.416], ["Ta", "1a", 0, 0, 0], ["Br", "2i", 0.2043, 0.7164, 0.8897], ["Br", "2i", 0.3321, 0.0885, 0.2862], ["Br", "2i", 0.1898, 0.1763, 0.8577], ["Br", "2i", 0.4218, 0.5985, 0.306]], "relaxed_in": "r²SCAN+rVV10", "starting_structure": "a calculated one from the Alexandria database"}, "ground_state": {"method": "r²SCAN+rVV10", "program": "dft", "energy_above_hull_meV_per_atom": 80, "band_gap_eV": 0.64, "band_gap_with_spin_orbit_eV": 0.62, "magnetic_order": "antiferromagnetic"}, "notes_on_the_results": {"notes": ["HSE06 with spin–orbit coupling isn't set up here for magnets. The change that the coupling makes in r²SCAN+rVV10 would leave a gap of 1.14 eV, but what it does to this partly filled shell there needn't hold in HSE06.", "The remaining notes are on the crystal's structure and ground state.", "The crystal's relaxation moved far from the starting structure."]}, "run_times": {"this_property": ["HSE06 single point with band energies (22 atoms, 12 k-points, bands at 7 k-points, spin-polarised): 60 s on 32 vCPUs (Intel Xeon)."]}}